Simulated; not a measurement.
{"formula": "RhRuTe6", "space_group": "P-1", "property": "Mössbauer parameters", "of": {"nucleus": "99Ru"}, "method": {"name": "r²SCAN+rVV10", "program": "dft", "known_error": "In our tests its isomer shifts missed 11 measured ones by 0.06 mm/s on average, of a range of 1.9."}, "notes": ["The parameters are for atoms at rest. Velocities are for the γ ray of 89.4 keV. The coupling is eQVzz, for the excited level's tabulated quadrupole moment Q of +231 mb (Stone, IAEA, INDC(NDS)-0833, 2021).", "The isomer shift is against Ru metal, from the density at the nucleus by a straight line that is fitted to the measured shifts of 11 sites. Four of those are complex ions, which we calculated in salts of our own choice. We haven't compared this nucleus's calculated couplings with measured ones.", "Spin–orbit coupling is left out, which can move the gradients at and beside Te. In our tests it moved some heavy elements' by next to nothing, and Bi's in Bi₂Se₃ by over half."], "values": {"sites": {"Ru": {"isomer_shift_mm_per_s": -0.52, "quadrupole_coupling_mm_per_s": -0.19, "Vzz_1e21_V_per_m2": -2.48, "asymmetry": 0.72, "Vzz_axis": "at 33° to its shortest bond (to Te)"}}}, "structure": {"cell": {"a": 6.462, "b": 6.536, "c": 6.567, "alpha": 118.4, "beta": 119.27, "gamma": 91.1}, "sites": [["Rh", "1a", 0, 0, 0], ["Ru", "1e", 0.5, 0.5, 0], ["Te", "2i", 0.0613, 0.564, 0.8467], ["Te", "2i", 0.2304, 0.0762, 0.5049], ["Te", "2i", 0.4515, 0.2234, 0.1733]], "relaxed_in": "r²SCAN+rVV10", "starting_structure": "a calculated one from the Alexandria database"}, "ground_state": {"method": "r²SCAN+rVV10", "program": "dft", "energy_above_hull_meV_per_atom": 93, "magnetic_order": "none"}, "notes_on_the_results": {"notes": ["By Löwdin's projections, Ru's d orbitals hold 7.54 electrons, and dxy + dx²−y² − (dxz + dyz)/2 − dz² is −0.06, with z along the axis of Vzz. These counts move charge from anions to cations, so they compare only between sites with like neighbours, and to about 0.03 electron. A positive imbalance makes Vzz more positive, but uneven p orbitals, which aren't counted, often outweigh it."]}, "run_times": {"this_property": ["r²SCAN+rVV10 single point with electric field gradients, 2 runs (8 atoms): 30 s (10×10×10 k-mesh) and 57 s (2,028 k-points) on 16 vCPUs (AMD EPYC).", "r²SCAN+rVV10 single point (8 atoms, 8×8×8 k-mesh): 28 s on 16 vCPUs (AMD EPYC).", "Together these used 31 vCPU-minutes."]}}